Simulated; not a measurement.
{"conductor": "Nb (bcc)", "boundary": "Σ17 (410)[001] symmetric tilt boundary", "disorientation_deg": 28.1, "series": ["The resistance of grain boundaries in Nb (bcc): symmetric tilt about [001]", "The resistance of the Σ17 (410)[001] symmetric tilt boundary in cubic conductors"], "method": "Landauer transmission at zero bias between two semi-infinite perfect crystals, from plane-wave PAW DFT in our DFT code, in r²SCAN, PBEsol and LAK (the meta-GGA of Lebeda, Aschebrock and Kümmel), all on one structure. The junction's potential comes from a slab of 136 atoms, with about 15 Å or more of each crystal, k-points that span 38 Å or more, a Gaussian smearing of 0.1 eV and no search for lower electronic states. Each crystal's potential comes from a bulk run of its own. The plane waves fade out smoothly around 330 eV in r²SCAN, 300 eV in PBEsol and 570 eV in LAK. The conductance per area, G, is averaged over the electrons' energies at 300 K, with the atoms at rest, and is summed over 183 inequivalent k-points in r²SCAN, which the program refined. With G₁ and G₂ the perfect crystals' ballistic conductances, the specific resistance is 1/G − (1/G₁ + 1/G₂)/2, a formula that takes the arriving electrons' directions to be randomised. 1 fΩ m² is 10⁻¹⁵ Ω m². In r²SCAN, PBEsol and LAK we left out the program's second self-consistent run, at 300 K and on refined k-points.", "structure_found_by": "The clean boundary is flat, ordered and at 0 K. 1,836 trials on interatomic potentials, ranked by the learned potential PET-MAD, proposed its forms. r²SCAN relaxed the best in a periodic bicrystal, whose boundaries are about 13 Å apart, and this is the lowest that ended soundly, or the simplest that ties with it. It was then set between two perfect crystals at r²SCAN's lattice, which were held at the offset of that bicrystal's grains, and r²SCAN relaxed the 25 Å between them again, in a slab with about 7 Å or more of each.", "tests": "On 15 ordered grain boundaries in 11 conductors, 25 Å of each crystal in the slab changed the resistance by at most 0.5%. Relaxing a region about 10 Å thicker around each of those boundaries changed its resistance by at most 2%. As a second code, SIESTA with TBtrans repeated 200 of our smaller ordered boundaries in PBEsol, on the same structures and by the same formula. Of those, 95 had a guest, and 183 were drawn at random. It gave no result on 2 more. Our DFT code's whole resistance differed from SIESTA's by a median 1.3%, and by at most 20%.", "lab_check": "This method missed its lab check. As a share of what measured polycrystals show for each boundary crossed, which is itself uncertain by up to twofold, the median resistance of clean coincidence boundaries was about 90% in Al, 20% in Cu and 20% in Ni. Against less certain measurements it was about 50% in Au and 80% in Mo. Aluminium's coherent twin resisted 9 times as much as in its one measurement, in each of two programs. Earlier studies by this method missed too, as real boundaries in bulk metals resisted more than the calculated ones.", "doubts": ["Some of these results are doubtful; see the notes after them."], "results": {"r²SCAN": {"specific_resistance_fOhm_m2": 0.537, "conductance_per_fOhm_m2": 0.9479, "perfect_crystal's_ballistic_conductance_per_fOhm_m2": 1.93, "percent_of_channels_reflected": 50.9, "program's_estimate_of_the_k_sum's_error_in_the_conductance_percent": 0.8}, "PBEsol": {"specific_resistance_fOhm_m2": 0.517, "conductance_per_fOhm_m2": 0.9709, "perfect_crystal's_ballistic_conductance_per_fOhm_m2": 1.95, "percent_of_channels_reflected": 50.1, "program's_estimate_of_the_k_sum's_error_in_the_conductance_percent": 0.8}, "LAK": {"specific_resistance_fOhm_m2": 0.561, "conductance_per_fOhm_m2": 0.9207, "perfect_crystal's_ballistic_conductance_per_fOhm_m2": 1.9, "percent_of_channels_reflected": 51.6, "program's_estimate_of_the_k_sum's_error_in_the_conductance_percent": 0.8}}, "range_across_methods_as_percent_of_their_mean": 8.2, "resistivity_that_one_such_boundary_across_a_line_every_10_nm_would_add_uOhm_cm": {"r²SCAN": 5.37, "PBEsol": 5.17, "LAK": 5.61}, "copper_calculated_likewise": {"boundary": "Σ5 (210)[001] symmetric tilt boundary", "specific_resistance_fOhm_m2": {"r²SCAN": 0.142, "PBEsol": 0.14, "LAK": 0.146}, "this_boundary's_over_that": {"r²SCAN": 3.8, "PBEsol": 3.7, "LAK": 3.8}}, "the_boundary": {"about": "In r²SCAN, for the clean boundary in the periodic bicrystal. A bond joins atoms within 3.99 Å. An atom is disturbed if its neighbours lie, as a root mean square, over a tenth of the shortest bond from their places in either grain. The grains are distorted even in their middles, so the bicrystal's two boundaries interact. ", "lattice_constants_A": [3.303, 3.303, 3.303], "energy_J_m2": 1.182, "excess_volume_A3_per_A2": 0.13, "repeat's_area_A2": 45.0, "the_boundary's_plane_is": "no mirror or glide plane", "disturbed_atoms_per_nm2": 28.9, "net_bonds_missing_per_nm2": 13.3, "shortest_distances_A": {"bicrystal": {"Nb–Nb": 2.53}, "bulk": {"Nb–Nb": 2.86}}}, "its_electrons": {"method": "r²SCAN", "percent_reflected_at_0.15_eV_below_the_Fermi_level_at_it_and_0.15_eV_above": [53, 51, 50], "least_and_most_Bader_charge_e": {"between_the_crystals": {"Nb": [-0.22, 0.15]}, "in_the_lower_crystal": {"Nb": 0.0}}}, "structure": {"repeat_in_the_plane_A": [[3.3034, 0.0, 0.0], [0.0, 13.6204, 0.0]], "lower_crystal": {"fills_the_heights_below_A": 0.313, "vectors_A": [[3.3034, 0.0, 0.0], [0.0, 13.6204, 0.0], [-1.6517, 5.2078, 0.4006]], "atoms_A": [["Nb", 1.652, 8.562, 6.522]]}, "atoms_between_A": [["Nb", 0.0, 12.157, 0.521], ["Nb", 1.652, 3.751, 0.888], ["Nb", 0.0, 8.97, 1.352], ["Nb", 1.652, 0.529, 1.686], ["Nb", 0.0, 5.77, 2.095], ["Nb", 1.652, 10.965, 2.56], ["Nb", 0.0, 2.539, 2.858], ["Nb", 1.652, 7.783, 3.365], ["Nb", 0.0, 12.954, 3.729], ["Nb", 1.652, 4.552, 4.051], ["Nb", 0.0, 9.794, 4.61], ["Nb", 1.652, 1.328, 4.851], ["Nb", 0.0, 6.573, 5.31], ["Nb", 1.652, 11.782, 5.817], ["Nb", 0.0, 3.318, 6.008], ["Nb", 1.652, 8.619, 6.61], ["Nb", 0.0, 0.13, 6.917], ["Nb", 1.652, 5.34, 7.192], ["Nb", 1.652, 2.108, 8.023], ["Nb", 0.0, 10.628, 7.888], ["Nb", 0.0, 7.437, 8.498], ["Nb", 0.0, 4.108, 9.136], ["Nb", 1.652, 12.563, 9.055], ["Nb", 1.652, 9.474, 9.924], ["Nb", 0.0, 0.96, 10.102], ["Nb", 1.652, 6.232, 10.282], ["Nb", 1.652, 2.867, 11.241], ["Nb", 0.0, 11.342, 11.235], ["Nb", 0.0, 8.196, 11.757], ["Nb", 1.652, 13.355, 12.067], ["Nb", 0.0, 4.883, 12.066], ["Nb", 0.0, 1.59, 13.415], ["Nb", 1.652, 9.955, 13.435], ["Nb", 1.652, 6.698, 13.437], ["Nb", 1.652, 12.971, 14.59], ["Nb", 0.0, 4.534, 14.592], ["Nb", 0.0, 7.999, 15.106], ["Nb", 0.0, 11.066, 15.691], ["Nb", 1.652, 2.557, 15.566], ["Nb", 1.652, 5.888, 16.47], ["Nb", 0.0, 0.625, 16.632], ["Nb", 1.652, 9.148, 16.967], ["Nb", 1.652, 12.29, 17.732], ["Nb", 0.0, 3.813, 17.59], ["Nb", 0.0, 7.086, 18.3], ["Nb", 1.652, 1.812, 18.739], ["Nb", 0.0, 10.312, 18.966], ["Nb", 1.652, 5.022, 19.571], ["Nb", 0.0, 13.447, 19.844], ["Nb", 1.652, 8.285, 20.228], ["Nb", 0.0, 3.024, 20.759], ["Nb", 1.652, 11.477, 21.01], ["Nb", 0.0, 6.265, 21.492], ["Nb", 1.652, 1.033, 21.906], ["Nb", 0.0, 9.481, 22.216], ["Nb", 1.652, 4.248, 22.719], ["Nb", 0.0, 12.656, 23.058], ["Nb", 1.652, 7.472, 23.467], ["Nb", 0.0, 2.236, 23.917], ["Nb", 1.652, 10.662, 24.254], ["Nb", 0.0, 5.461, 24.695], ["Nb", 1.652, 0.236, 25.086]], "upper_crystal": {"fills_the_heights_above_A": 25.278, "vectors_A": [[-3.3034, 0.0, 0.0], [0.0, -13.6204, 0.0], [1.6517, -5.2078, 0.4006]], "atoms_A": [["Nb", 1.652, 5.058, 19.469]]}}, "notes_on_the_results": {"doubts": ["The bicrystal in which it was searched was distorted even in its grains' middles, so thicker grains may have another form."]}, "run_times": ["r²SCAN relaxation between two leads, in our DFT code (96 atoms): 317 s on 32 vCPUs (AMD EPYC 9755).", "r²SCAN transmission in our DFT code (136 atoms): 912 s on 32 vCPUs (AMD EPYC 9755).", "PBEsol transmission in our DFT code (136 atoms): 930 s on 32 vCPUs (Intel Xeon).", "LAK transmission in our DFT code (136 atoms): 3,605 s on 32 vCPUs (Intel Xeon)."]}